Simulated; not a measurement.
{"formula": "Ba2NiWO6", "space_group": "Fm-3m", "property": "surface energy and band edges", "of": {"face": "(1 1 0)", "termination": "2 O, with Ba2NiWO2 at 1.36 Å beneath it as cut"}, "method": {"name": "r²SCAN+U (U = 2.4 eV on Ni and 3 eV on W) on a slab, with HSE06 for the band edges that are marked so", "program": "dft", "known_error": "Magnets with a gap are untested, and on ten faces of other crystals ionisation energies were on average 0.8 eV too low in r²SCAN and 0.4 eV off in HSE06, and up to 1.7 and 1.1 too low. No slab in those tests had a U."}, "notes": ["The slab was started in the crystal's magnetic order, and no other was tried at the face.", "The band edges are the crystal's own, and leave out the face's states in the gap.", "The moments are sizes, for each element's outermost atoms, however deep those lie. Each is within a sphere whose radius is about 0.4 of its atom's shortest bond, so a change in that bond at the face changes the value by that alone.", "The cut parts a slightly buckled plane of atoms, and a face that ends in the whole plane can have very different values.", "The cut breaks 25.9 Ba–O (2.86 Å) and 8.6 Ni–O (2.11 Å) bonds per nm², for the two new faces together.", "With a U, the d or f electrons at a face may have several states, and no other was sought.", "The slab is bare and stoichiometric. A learned potential (PET-OMat) chose its cut and starting positions, from which r²SCAN+U relaxed it, with its middle held. A reconstruction may have been missed.", "The values leave out spin–orbit coupling.", "The remaining notes are on the crystal's structure and ground state.", "In our tests on oxides of divalent Mn or Ni, the gap in r²SCAN with a U was mostly too narrow, by up to 1.8 eV.", "r²SCAN+U can choose the wrong magnetic order, or give one to a crystal that really has none."], "structure": {"cell": {"a": 8.087}, "sites": [["Ba", "8c", 0.25, 0.25, 0.25], ["Ni", "4a", 0, 0, 0], ["W", "4b", 0.5, 0.5, 0.5], ["O", "24e", 0.2615, 0, 0]], "relaxed_in": "r²SCAN+U (U = 2.4 eV on Ni and 3 eV on W)", "starting_structure": "a measured one from the Crystallography Open Database", "slab": {"atoms": 120, "thickness_A": 17.2, "surface_cell": {"a": 9.9, "b": 9.9, "gamma": 109.5}}}, "values": {"surface_energy_J_per_m2": 1.09, "ionisation_energy_eV": 6.42, "electron_affinity_eV": 2.78, "ionisation_energy_hse06_eV": 7.1, "electron_affinity_hse06_eV": 2.56, "gap_at_face_eV": 2.35, "filled_surface_states_above_valence_top_eV": 0.56, "empty_surface_states_below_conduction_bottom_eV": 0.73, "tensile_surface_stress_averaged_over_directions_N_per_m": 0.3, "outer_atoms_move_out_from_slab_middle_A": {"O": -0.09}, "moment_within_spheres_of_topmost_atoms_μB": {"Ni": 1.6}, "their_moment_within_spheres_in_the_crystal_μB": {"Ni": 1.73}}, "ground_state": {"method": "r²SCAN+U", "program": "dft", "energy_above_hull_meV_per_atom": 0, "magnetic_order": "antiferromagnetic"}, "run_times": {"this_property": ["The learned potential PET-OMat, first guess at the structure, which DFT may not use (20 atoms): 12 s on 4 vCPUs (AMD EPYC).", "The learned potential PET-OMat, screening and relaxations of candidate slabs, 4 runs: from 82 s (at most 96 atoms, 1 face) to 4.5 min (at most 200 atoms, 2 faces) on 16 vCPUs, summing to 10 min.", "r²SCAN+U relaxation in a fixed cell, 8 runs (spin-polarised, cell with vacuum): from 69 s (60 atoms, 6 k-points, 5 steps) to 3.4 min (100 atoms, 6 k-points, 5 steps) on 16 vCPUs (AMD EPYC), summing to 18 min.", "r²SCAN+U single point, 14 runs (spin-polarised): from 28 s (40 atoms, 36 k-points) to 2.9 min (100 atoms, 8 k-points, cell with vacuum) on 16 vCPUs, summing to 22 min.", "r²SCAN+U single point, 2 runs (20 atoms, spin-polarised): 49 s (81 k-points) and 56 s (48 k-points) on 4 vCPUs (AMD EPYC).", "r²SCAN+U single point with band energies, 4 runs (spin-polarised, cell with vacuum): from 4.3 min to 5.8 min (both of those: 100 atoms, 8 k-points, bands at 18 k-points) on 16 vCPUs (AMD EPYC), summing to 21 min.", "r²SCAN+U single point with band energies, 2 runs (20 atoms, bands at 1 k-point, spin-polarised): 17 s (25 k-points) and 22 s (32 k-points) on 4 vCPUs (AMD EPYC).", "HSE06 single point with band energies (20 atoms, 25 k-points, bands at 2 k-points, spin-polarised): 43 s on 16 vCPUs (AMD EPYC).", "HSE06 single point, 2 runs (80 atoms, spin-polarised, cell with vacuum): 96 min (6 k-points) and 2.4 h (4 k-points) on 32 vCPUs (AMD EPYC).", "HSE06 single point, unfinished, 2 runs (60 atoms, 6 k-points, spin-polarised, cell with vacuum): 5.0 h each on 16 vCPUs (AMD EPYC).", "Together these used 308 vCPU-hours.", "These runs were for 4 cuts of its faces together."]}}